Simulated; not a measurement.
{"material": "amorphous Al₄₅Si₃₅Ti₁₃Ba₇ oxide", "nominal_atomic_percent": {"Al": 16.64, "Ba": 2.59, "O": 63.03, "Si": 12.94, "Ti": 4.81}, "how_its_cells_were_made": "The learned potential PET-MAD-S 1.6 cooled 6 melts of about 100 atoms (starting temperature 3700 to 4400 K) at 82 to 97 K/ps, with its pressure corrected to DFT's, to 45% of their starting temperature, and then to 300 K in a few ps. VASP, in r²SCAN+rVV10 without spin, then relaxed each glass's atoms and volume at 0 K. Springs kept the hot anions from pairing. So fast a quench leaves more disorder than a real glass has, and the composition may really crystallise or unmix.", "cell": "Number 6 of 6. One cell's values scatter about the glass's.", "atoms_in_the_cell": {"Al": 16, "Ba": 3, "O": 63, "Si": 13, "Ti": 5}, "structure": {"method": "A learned potential's quench, last relaxed in r²SCAN+rVV10 by our DFT code.", "cubic_cell_side_angstrom": 11.014, "positions_angstrom": {"Al": [[2.83, 5.85, 3.45], [10.58, 5.59, 7.17], [9.0, 9.16, 10.57], [6.27, 3.19, 9.78], [3.14, 8.32, 9.61], [1.67, 1.4, 1.69], [6.92, 6.05, 1.33], [6.17, 2.83, 1.33], [8.61, 3.4, 5.83], [9.7, 3.78, 8.82], [3.3, 3.0, 10.68], [10.09, 7.74, 5.36], [3.38, 9.68, 1.82], [7.42, 0.01, 7.16], [8.44, 3.82, 2.92], [9.09, 10.14, 4.86]], "Ba": [[0.23, 0.84, 9.59], [0.41, 4.9, 0.26], [6.49, 6.52, 5.12]], "O": [[5.29, 6.57, 1.31], [2.83, 5.89, 1.68], [2.07, 2.87, 0.88], [3.7, 5.63, 7.43], [3.33, 8.34, 0.63], [0.04, 0.78, 1.42], [4.72, 8.27, 8.77], [7.28, 10.92, 1.54], [2.81, 10.02, 9.6], [7.58, 0.52, 8.8], [7.2, 6.7, 8.11], [3.75, 7.24, 4.07], [3.62, 6.5, 10.17], [0.72, 9.73, 7.65], [7.07, 4.31, 1.82], [10.74, 9.43, 5.26], [10.68, 7.43, 7.1], [6.38, 11.0, 4.16], [9.83, 4.89, 2.66], [9.06, 10.91, 10.94], [1.17, 5.49, 3.7], [4.97, 3.38, 0.14], [10.93, 2.57, 7.76], [2.12, 8.55, 5.73], [7.24, 2.58, 6.58], [1.04, 4.64, 6.56], [5.49, 2.3, 8.57], [8.7, 2.15, 2.44], [1.59, 7.67, 9.04], [4.51, 9.47, 5.26], [1.83, 1.55, 3.38], [10.14, 2.98, 10.29], [3.93, 0.98, 4.8], [2.83, 0.13, 0.94], [10.57, 5.36, 8.92], [5.51, 1.67, 2.38], [3.57, 4.76, 4.61], [5.18, 11.01, 10.54], [9.38, 8.31, 1.02], [4.55, 3.16, 6.38], [2.93, 4.19, 9.47], [10.26, 2.91, 5.23], [7.84, 4.22, 4.49], [7.07, 2.09, 10.97], [5.7, 0.61, 6.58], [7.77, 4.12, 9.26], [1.62, 0.17, 5.69], [6.9, 9.34, 7.17], [10.09, 5.95, 5.28], [7.48, 6.28, 10.71], [7.3, 9.17, 10.08], [7.61, 7.01, 2.66], [8.51, 8.42, 4.87], [8.69, 0.23, 6.05], [9.22, 10.22, 3.1], [3.07, 1.54, 9.78], [2.54, 9.45, 3.31], [1.96, 2.59, 5.8], [10.13, 8.75, 9.37], [9.19, 4.42, 7.13], [10.45, 7.41, 3.43], [5.54, 5.02, 9.25], [4.99, 9.97, 2.29]], "Si": [[5.11, 10.97, 5.17], [6.03, 0.14, 2.53], [3.24, 8.69, 4.54], [3.58, 0.16, 10.38], [3.83, 6.77, 0.79], [3.93, 5.34, 9.01], [5.74, 2.29, 7.02], [2.35, 1.3, 4.83], [0.29, 8.32, 8.39], [7.13, 5.62, 9.3], [1.09, 9.75, 6.08], [10.64, 5.77, 3.73], [0.41, 3.1, 6.33]], "Ti": [[6.47, 8.41, 8.61], [8.94, 8.26, 2.7], [3.12, 4.28, 6.22], [7.06, 0.25, 10.48], [9.28, 0.59, 1.74]]}}, "density": {"method": "The volume that VASP's r²SCAN+rVV10 gave after the learned potential's quench.", "known_error": "It was 4% from the measured density (root mean square) in 45 oxide glasses and dense films.", "g_per_cm3": 3.05}, "thermal_conductivity": {"method": "Calculated by the harmonic theory of Allen and Feldman, in r²SCAN+rVV10 without spin, by our plane-wave PAW DFT code. That relaxed the cell's atoms again at its volume, to 0.003 eV/Å, and found its force constants by perturbation theory, at 500 eV and Γ. They were interpolated to 4×4×4 wavevectors, with the long-ranged forces of the Born charges. A mode's diffusivity sums its couplings to the others by the heat flux, and we gave that sum's delta function a Gaussian's standard deviation of 1.4 meV, which is four spacings of the lower half of the modes. The modes have Bose–Einstein statistics, and the structure is frozen at every temperature. Anharmonicity, the long free paths of sound waves, any electrons' heat and a film's interfaces are left out.", "known_error": "It usually reads low, and it failed its check on films. For about 55 bulk oxide glasses at room temperature, it gave a median 0.8 of the measured value, and 0.65 to 1.1 for eight in ten. About a quarter of those were measured as diffusivities, which we multiplied by our own heat capacities. For 19 oxide and nitride films the median was 0.8 too, but that range was 0.5 to 1.6, and it predicted the changes between one laboratory's films no better than assuming none. In–Zn and In–Ga–Zn oxides read 0.45 to 0.75, and no oxide of Hf or Zr could be checked. Other temperatures are nearly unchecked, and the cold values can be much lower still, as Si₃N₄'s was at 100 K.", "at_300_k_w_per_m_k": 0.871, "along_x_y_and_z_at_300_k_w_per_m_k": [0.843, 0.887, 0.883], "by_temperature_w_per_m_k": {"100 K": 0.415, "150 K": 0.588, "200 K": 0.713, "250 K": 0.804, "300 K": 0.871, "400 K": 0.961, "500 K": 1.02, "600 K": 1.05}}, "dielectric_response": {"method": "Perturbation theory in r²SCAN+rVV10 by our DFT code, on a shifted 2×2×2 mesh, with the ions' part from the harmonic modes at Γ. One soft mode can dominate that part in a cell.", "known_error": "These weren't themselves checked against measurements. In 356 oxide cells both constants were a median 2% above those of a method in VASP, whose static constant erred by about 25% against measured oxides. That one was 1.6 to 1.8 times too high for five of nine films with much La or Zr, and only 0.4 to 0.6 of the four highest measured constants, those of Nb₂O₅, SrTa₂O₆, LaLuO₃ and a bismuth borate.", "electronic_dielectric_constant": 2.78, "static_dielectric_constant": 7.66, "mean_born_charges_e": {"Al": 2.8, "Ba": 2.63, "O": -1.82, "Si": 3.26, "Ti": 3.91}}, "run_times": ["r²SCAN+rVV10 relaxation, perturbation theory with a field and Allen–Feldman sums in our DFT code (100 atoms): 454 s on 16 vCPUs (AMD EPYC)."]}